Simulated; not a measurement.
{"formula": "InGaO3", "space_group": "P6_3/mmc", "property": "point defect", "of": {"defect": "interstitial O"}, "method": {"name": "r²SCAN supercell at one k-point, searched from several starting structures in PBEsol, corrected for its size, and set against HSE06's band edges, with the energies of the states that are stable or nearly so from a larger supercell of 190 atoms", "program": "VASP 6.6.1, with our DFT code for the band edges and the permittivity, and pydefect 0.10.1 for the correction", "known_error": "This sort of defect wasn't checked systematically, but donors' levels deeper than 0.1 eV were 0.4 eV from measured ones on average, and anion vacancies' 0.6 eV; formation energies were 0.5 eV off for Schottky and Frenkel pairs, nearly all in halides, and a like calculation of neutral oxygen vacancies was 0.8 eV off; those tests had no larger supercell."}, "notes": ["Charges from +2 to −2 were calculated, in a supercell of 90 atoms whose images lie 10.0 Å apart. There, at one mean-value k-point, away from Γ, VASP relaxed 20 defect structures with PBEsol, and then, with r²SCAN, the best at each charge that the defect held. A relaxation stops, often at its first step in the second functional, once it is predicted to gain under 4 meV more in the first or 8 meV in the second, and that gain is counted. One that runs out of steps may have up to 50 meV left. The size correction (after Kumagai and Oba) uses a static permittivity of 9.6 to 16.1 by axis.", "O₂ is taken as no richer than at 1000 K and 1 bar, and all else is at 0 K.", "The remaining notes are on the crystal's structure and ground state.", "The gap of an oxide of Zn, Cd, In or tetravalent Sn in r²SCAN is often half the real one."], "caution": "Some of these results are doubtful; see the notes after them.", "structure": {"cell": {"a": 3.321, "c": 12.045}, "sites": [["In", "2a", 0, 0, 0], ["Ga", "2c", "1/3", "2/3", 0.25], ["O", "2b", 0, 0, 0.25], ["O", "4f", "1/3", "2/3", 0.0875]], "relaxed_in": "r²SCAN", "starting_structure": "a measured one from the Crystallography Open Database"}, "values": {"host_band_gap_eV": 3.28, "stable_charges": [2, 1, 0, -2], "transition_levels": [{"charges": "+2/+1", "above_valence_band_eV": 0.45, "below_conduction_band_eV": 2.83}, {"charges": "+1/0", "above_valence_band_eV": 1.13, "below_conduction_band_eV": 2.14}, {"charges": "0/-2", "above_valence_band_eV": 2.65, "below_conduction_band_eV": 0.63}], "formation_energy_with_fermi_level_at_valence_band_top_eV": {"+2": 1.93, "+1": 2.37, "0": 3.51, "-1": 6.39, "-2": 8.81}, "formation_energy_with_fermi_level_in_mid_gap_eV": 3.51, "growth_for_these_energies": {"favours_the_defect": "most", "chemical_potentials_from_elements_at_0_K_eV": {"O": -1.1}, "in_equilibrium_with": ["O₂ gas at 1000 K and 1 bar"]}, "opposite_growth": {"chemical_potentials_from_elements_at_0_K_eV": {"O": -3.09}, "in_equilibrium_with": ["elemental In", "solid Ga₂O₃ from the Materials Project"], "adds_to_formation_energy_eV": 1.99}, "unpaired_electrons": {"+2": 0, "+1": 1, "0": 0, "-2": 0}, "capture_of_a_carrier": {"charge_before": 1, "captures": "electron", "zero_phonon_line_eV": 2.14, "relaxation_energy_eV": 1.62, "mean_phonon_energy_meV": null, "huang_rhys_factor": null, "classical_barrier_to_nonradiative_capture_eV": null, "emission_peak_if_radiative_eV": null, "emission_width_at_300_K_eV": null}}, "ground_state": {"method": "r²SCAN", "program": "our DFT code", "energy_above_hull_meV_per_atom": 0, "magnetic_order": "none"}, "notes_on_the_results": {"notes": ["Aligned by the mean electrostatic potential, HSE06's valence-band top lies 0.80 eV below r²SCAN's, and its conduction-band bottom 0.25 eV above r²SCAN's, whose gap is 2.22 eV with the supercell's settings. Unless it is said below, a deep level stays put while those edges move, so its depth changes by that edge's shift.", "With r²SCAN, VASP also relaxed the states that are stable or nearly so in a larger supercell, of 190 atoms whose images lie 13.8 Å apart, and corrected them likewise. That changed their energies by −0.18 eV at +2, −0.15 eV at +1, −0.13 eV at 0, −0.18 eV at −1, −0.14 eV at −1 with the hole trapped, −0.13 eV at −1 with the hole trapped in another way and −0.34 eV at −2. The results include those changes, while the structures, the relaxation that follows a capture and any other state's energy are the first cell's. Counting from the valence-band top, the first cell alone gave (+2/+1) at 0.42 eV; (+1/0) at 1.12 eV; (0/−2) at 2.75 eV. A still larger cell might move (0/−2) and the formation energy by up to as much again, either way.", "The level (0/−2) takes more than one electron at once (negative U), and there the charge −1 lies 0.23 eV higher.", "At a charge of −2, it has 3 Ga at 1.84 Å. At a charge of 0, it has 1 O at 1.46 Å, and one O atom has moved 0.8 Å away from it. At a charge of +1, with one unpaired electron and 84% of the atoms' spin on three O, it has 1 O at 1.36 Å. At a charge of +2, it has 2 O at 1.41 to 1.51 Å.", "From its element at 0 K, whatever else that would form, it costs 1.10 eV less.", "At a charge of +1 the defect can capture an electron from the conduction-band bottom, which frees 2.14 eV. The atoms then rearrange, by 10.6 amu^½ Å in mass-weighted distance, and give 1.62 eV to phonons, so the emission peaks at 0.52 eV. Of that relaxation, 0.29 eV is the correction for the cell's size, mostly for the ions' polarisation beyond it. The motion and its forces are only those within the cell. An atom moves by 1.5 Å or more, so that distance is too long if a like site lies nearer. By the forces that set off that motion, the phonons' mean energy is 66 meV, and so the Huang–Rhys factor is 25. That makes the band 0.77 eV wide at half its height in the cold, and 0.83 eV at 300 K. The two states' parabolas cross 0.04 eV up, which is the classical barrier to capture without light. Any error in HSE06's gap passes into these energies. One pair of parabolas doesn't describe so long a move, so the phonons' energy, the Huang–Rhys factor and the barrier can't be trusted. By these energies so much of what the capture frees goes to phonons that it would hardly give light, so its peak and width are only for information. In our tests in GaN, this method's emission peaks were 0.15 to 0.9 eV too low.", "The level (+2/+1) lies inside r²SCAN's own valence band, and would leave the gap if it moved with that edge to HSE06's. By this method, the last hole at a charge of +2 is bound hardly more deeply, if at all, than one that traps itself in the perfect crystal, which gains 0.58 eV with its self-interaction avoided. So it may belong or pass to the host, and that charge may not be stable. Each charge's spin was chosen at a k-point that splits degenerate levels, and in PBEsol unless another came close there, so a higher one may be the true one. Only its likeliest places were calculated, so a lower one may have been missed. Only the nearest neighbours are listed, so longer bonds may be left out. HSE06 often makes so wide a gap too narrow, by a few tenths of an eV or, in the widest, by over 2 eV, so levels may lie further from one edge or both than is given, and one just inside the true gap may be missed. The edges' error also passes into the formation energies of charged states, and of those with a shallow or localised carrier."]}, "run_times": {"this_property": ["Our DFT code, r²SCAN single point (10 atoms, 98 k-points): 6 s on 4 vCPUs (Intel Xeon Platinum 8259CL).", "Our DFT code, HSE06 single point with band energies (10 atoms, 98 k-points, bands at 5 k-points): 22 s on 16 vCPUs (AMD EPYC).", "Our DFT code, r²SCAN single point with band energies (10 atoms, 243 k-points, bands at 4 k-points): 4 s on 4 vCPUs (AMD EPYC 9R05).", "Our DFT code, r²SCAN DFPT Γ-point phonons, permittivity and Born charges with their ground state (10 atoms, 192 k-points, further k-points of its own for the field's response): 4 s on one H100 GPU.", "pydefect, finite-size charge corrections, 34 runs: 2 to 4 s each on 4 vCPUs (AMD EPYC), summing to 92 s.", "Its runs, timed or not, include those on the perfect crystal, and any on an element, but not those behind its hull of competing phases."]}}